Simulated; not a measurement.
{"formula": "CaAu4Zn2Al", "space_group": "R-3m", "property": "Bader charges", "method": {"name": "r²SCAN, with Bader's analysis of the density", "program": "our DFT code", "known_error": "In our tests on over 100 crystals, our DFT code's and VASP's mean charges of an element differed by 0.01 e in the median, and by about 0.3 e at most, in perchlorates, where our DFT code's match a calculation with all the electrons."}, "notes": ["Sites are numbered by element in the order of the structure's list, and are given only where an element's atoms differ by 0.05 e or more.", "A Bader charge is not an oxidation state: in a salt it's usually smaller, and in an alloy it also counts how the atoms share the space.", "Our own script averages the atoms' charges, and gives any maximum of the density on a bond between two like atoms of a non-metal or metalloid to those atoms.", "Electrons between the atoms, as in an electride, count as an atom's unless the density has a maximum there.", "The values leave out spin–orbit coupling."], "values": {"mean_charges_e": {"Ca": 1.45, "Au": -1.08, "Zn": 0.45, "Al": 1.96}, "charges_of_unlike_sites_e": {"Au1": -1.0, "Au2": -1.16}, "mean_basin_volumes_Å3": {"Ca": 13.7, "Au": 24.9, "Zn": 14.1, "Al": 6.2}}, "structure": {"cell": {"a": 4.428, "c": 26.064}, "sites": [["Ca", "3a", 0, 0, 0], ["Au", "6c", 0, 0, 0.1351], ["Au", "6c", 0, 0, 0.4005], ["Zn", "6c", 0, 0, 0.2477], ["Al", "3b", 0, 0, 0.5]], "relaxed_in": "r²SCAN", "starting_structure": "a calculated one from the Alexandria database"}, "ground_state": {"method": "r²SCAN", "program": "our DFT code", "energy_above_hull_meV_per_atom": 78, "magnetic_order": "none"}, "run_times": {"this_property": ["Our DFT code, r²SCAN single point with Bader charges (8 atoms, 722 k-points): 25 s on 4 vCPUs (AMD EPYC)."]}}